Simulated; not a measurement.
{"formula": "Zr3O3N2", "space_group": "Cmcm", "property": "point defect", "of": {"defect": "interstitial Zr"}, "method": {"name": "HSE06 supercell at one k-point, with the atoms held where r²SCAN left them after a search in PBEsol, and corrected for its size", "program": "VASP 6.6.1, with our DFT code for the band gap and the permittivities, and pydefect 0.10.1 for the correction"}, "notes": ["Charges from +4 to 0 were calculated, in a supercell of 80 atoms whose images lie 10.6 Å apart. There, at one mean-value k-point, away from Γ, VASP relaxed twelve defect structures with PBEsol, and then, with r²SCAN, the best at each charge that the defect held. A relaxation stops, often at its first step in the second functional, once it is predicted to gain under 4 meV more in the first or 8 meV in the second, and that gain is counted. One that runs out of steps may have up to 50 meV left. The size correction (after Kumagai and Oba) uses a static permittivity of 13 to 25 by axis.", "VASP then ran HSE06 on five of the defect's structures and on the perfect cell, with the atoms held. Those are the states that were stable in r²SCAN or might become so, with any other spin that lay lowest in PBEsol but that neither of the two could hold, and the hybrid hasn't tested any other charge. The valence-band top is the perfect cell's highest level, moved by r²SCAN's step from its k-point to the true top, and the gap of 4.1 eV is HSE06's by our DFT code.", "Each charge's spin was chosen at a k-point that splits degenerate levels, and in PBEsol unless another came close there, so a higher one may be the true one. Only its likeliest places were calculated, so a lower one may have been missed. Only the nearest neighbours are listed, so longer bonds may be left out.", "The remaining notes are on the crystal's structure and ground state.", "The gap in r²SCAN is typically 20 to 30% too narrow, by our tests."], "caution": "Some of these results are doubtful; see the notes after them.", "structure": {"cell": {"a": 4.048, "b": 10.643, "c": 10.646}, "sites": [["Zr", "4c", 0, 0.1909, 0.25], ["Zr", "8f", 0, 0.1434, 0.5577], ["O", "4c", 0, 0.753, 0.25], ["O", "8f", 0, 0.0436, 0.1156], ["N", "8f", 0, 0.2987, 0.0789]], "relaxed_in": "r²SCAN", "starting_structure": "a calculated one from the Materials Project"}, "values": {"host_band_gap_eV": 4.08, "stable_charges": [4, 3, 2, 1, 0], "further_charges_may_be_stable": true, "transition_levels": [{"charges": "+4/+3", "above_valence_band_eV": 2.54, "below_conduction_band_eV": 1.54}, {"charges": "+3/+2", "above_valence_band_eV": 2.93, "below_conduction_band_eV": 1.15}, {"charges": "+2/+1", "above_valence_band_eV": 2.97, "below_conduction_band_eV": 1.11}, {"charges": "+1/0", "above_valence_band_eV": 3.26, "below_conduction_band_eV": 0.82}]}, "ground_state": {"method": "r²SCAN", "program": "our DFT code", "energy_above_hull_meV_per_atom": 7, "magnetic_order": "none"}, "notes_on_the_results": {"notes": ["As the Fermi level rises through the gap, the defect's charge goes from +4 to +3, then +2, then +1, then 0. (+4/+3) lies 2.54 eV above the valence-band top and 1.54 eV below the conduction-band bottom. (+3/+2) lies 2.93 eV above the valence-band top and 1.15 eV below the conduction-band bottom. (+2/+1) lies 2.97 eV above the valence-band top and 1.11 eV below the conduction-band bottom. (+1/0) lies 3.26 eV above the valence-band top and 0.82 eV below the conduction-band bottom. No negative state was found to be stable in the gap.", "Counting from the valence-band top, the study from r²SCAN's energies, in the same gap, has (+4/+3) at 2.54 eV; (+3/+2) at 2.88 eV; (+2/+1) at 2.91 eV; (+1/0) at 3.18 eV.", "At a charge of +4, it has 2 N at 2.20 Å and 4 O at 2.21 Å. At a charge of +3, with one unpaired electron and 60% of the atoms' spin on one Zr, it has 5 O at 2.24 to 2.69 Å and 2 N at 2.36 Å. At a charge of +2, it has 4 O at 2.27 Å and 2 N at 2.42 Å. At a charge of +1, with one unpaired electron and 52% of the atoms' spin on one Zr, it has 4 O at 2.29 Å and 2 N at 2.49 Å. At a charge of 0, it has 4 O at 2.31 Å and 2 N at 2.51 Å.", "Where Zr has a partly filled d or f shell, its levels are less sure, since its structures and spins come from semilocal functionals, and a hybrid too can misplace such a shell. No run was made at a negative charge, since the search stops where PBEsol shows no level of the defect's own for more electrons, so such a state isn't ruled out.", "The charge +2 is stable by only 0.02 eV, which is within this method's error, so it may not be stable at all. HSE06 often makes so wide a gap too narrow, by a few tenths of an eV or, in the widest, by over 2 eV, so levels may lie further from one edge or both than is given, and one just inside the true gap may be missed.", "Another form of this crystal is 4 meV per atom lower, so this one may be unstable to a distortion that this supercell can't hold."], "on_the_method": {"known_error": "This sort of defect wasn't checked systematically, but donors' levels deeper than 0.1 eV were 0.3 eV from measured ones on average, and anion vacancies' 0.5 eV."}}, "run_times": {"this_property": ["Our DFT code, r²SCAN single point (16 atoms, 48 k-points): 5 s on 4 vCPUs (AMD EPYC 9R45).", "Our DFT code, HSE06 single point with band energies (16 atoms, 24 k-points, bands at 2 k-points): 43 s on 16 vCPUs (Intel Xeon).", "Our DFT code, r²SCAN single point with band energies (16 atoms, 96 k-points, bands at 4 k-points): 10 s on 4 vCPUs (AMD EPYC 9R45).", "Our DFT code, r²SCAN DFPT Γ-point phonons, permittivity and Born charges with their ground state (16 atoms, 48 k-points, further k-points of its own for the field's response): 45 s on 16 vCPUs (AMD EPYC).", "pydefect, finite-size charge corrections, 18 runs: 2 to 4 s each on 4 vCPUs, summing to 41 s.", "Its runs, timed or not, include those on the perfect crystal, and the semilocal search for the defect's structures."]}}